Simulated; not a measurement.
{"formula": "LiAg", "space_group": "Pm-3m", "property": "orbital make-up of the electronic states", "method": {"name": "r²SCAN, with Löwdin's projections of the states", "program": "our DFT code", "known_error": "In our tests on 61 crystals, our DFT code and VASP agreed within 0.05 eV on a centre and 1 point on a share nine times in ten, but another choice of orbitals often changes a share by 10 to 60% of itself, and typically moves a centre by 0.1 eV, or by 0.3 for an early metal's d and 0.7 for a metal's p."}, "notes": ["Our DFT code projects the states on free atoms' orbitals, made orthogonal by Löwdin's method, and our own script averages over energy, so counts and shares are approximate.", "A shell's centre is the mean energy of the middle 80% of its filled states, over all its element's atoms, and its marks are the means around their 10% and 90% points. Its count includes its share of the bonds, so a formally empty shell has one too.", "Energies are from the Fermi level, and states are counted down to −12 eV. A shell may have gaps between its marks, so its centre is a mean and needn't be a level. Weight in a distant band can pull a mark far out, and the centre too.", "Densities of states are of both spins, and are converged to about 5%, except beside narrow peaks and in dips. Those at the Fermi level are averaged over about 0.1 eV, so beside a steep edge they take in its tail.", "The remaining notes are on the crystal's structure and ground state.", "A real form can lie above another if it is made at high pressure or temperature. DFT can also misrank two forms, as r²SCAN puts rutile above anatase, and hcp Co above bcc."], "caution": "Some of these results are doubtful; see the notes after them.", "structure": {"cell": {"a": 3.143}, "sites": [["Li", "1a", 0, 0, 0], ["Ag", "1b", 0.5, 0.5, 0.5]], "relaxed_in": "r²SCAN", "starting_structure": "a measured one from the Crystallography Open Database"}, "values": {"filled_shells": {"Ag 4d": {"electrons_per_atom": 9.9, "centre_eV": -4.95, "lower_mark_eV": -5.6, "upper_mark_eV": -4.2}}, "states_at_the_fermi_level_per_eV_per_atom": 0.28, "mean_states_per_eV_per_atom_in_ranges_from_the_fermi_level": {"−1.5 to 0 eV": 0.22, "−0.3 to 0 eV": 0.25, "0 to 0.3 eV": 0.31, "0 to 1.5 eV": 0.3}, "shares_at_the_fermi_level_percent": {"Ag 4d": 5, "the rest": 95}, "states_at_the_fermi_level_per_eV_per_atom_of_its_element": {"Ag 4d": 0.025}}, "ground_state": {"method": "r²SCAN", "program": "our DFT code", "energy_above_hull_meV_per_atom": 11, "magnetic_order": "none"}, "notes_on_the_results": {"notes": ["Within 1.5 eV of the Fermi level the density of states, per eV and atom and averaged over about 0.1 eV, is highest (0.32) at +0.20 eV. Within 1.5 eV of the Fermi level it is lowest (0.19) at −1.30 eV.", "The rest of the states lies in shells that aren't named, such as most elements' outer s, or in no orbital, as between the atoms. At the Fermi level it is so large that the named shells are a poor description. Most metals' empty p shells aren't projected on, so their neighbours' counts and shares take in part of that weight.", "The remaining notes are on the crystal's structure and ground state.", "The crystal lies 11 meV per atom above another structure of this formula, one from Alexandria in space group I4_1/amd."]}, "run_times": {"this_property": ["Our DFT code, r²SCAN single point with density of states (2 atoms, 11×11×11 k-mesh, 21×21×21 k-mesh for the density of states): 3 s on 4 vCPUs (Intel Xeon)."]}}